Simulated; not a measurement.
{"formula": "Co2MnSn", "space_group": "P4/mmm", "property": "relaxed structure and formation energy", "method": {"name": "r²SCAN", "program": "dft", "known_error": "On magnetic metals in our tests, it missed measured formation enthalpies by 0.08 eV per atom and volumes by 2% on average. Its competing phases and elements may have used any of our builds. Put on one zero, their energies agreed within 0.13 meV per atom in nine of ten, but about one magnetic run in fifty ended in another state."}, "notes": ["A learned potential took the relaxation's first steps, and DFT finished it. No distortion of lower symmetry was looked for, except any that an order of spins or orbitals brings, so the crystal may be unstable against one.", "The values with spin–orbit coupling rest on a further run, with no atom moved and the spins started along c. All the others leave it out.", "The hull is built from a list of measured and predicted phases of these elements, in the same method. Most of those were relaxed by a learned potential and then loosely by DFT, which in a few left the potential's cell as it was.", "In our tests the cohesive energies of 22 transition metals missed by 0.4 eV per atom on average, and a compound carries its elements' errors in proportion.", "The states at the Fermi level are averaged over about 0.1 eV.", "r²SCAN puts the magnetic metals Cr, Fe and Co too low in energy beside many of their compounds, so one that has been made can seem unstable, most of all where that element is among its competing phases. In our tests, the formation energies of CoSb, Co₂P, Zr₂Co, HfCo₂, FeGe, FeSi and Cr₃Si lay about 0.1 to 0.2 eV per atom above measured ones, but those of Pt's alloys with Cr or Fe (CrPt₃, FePt, FePt₃ and Fe₃Pt) lay about as far below. r²SCAN puts grey tin, the reference for Sn, about 0.1 eV per atom too far below white tin, the metal (against the real difference in Mehl et al., arXiv:2010.07168). So a metal's formation energy can be about 0.1 eV too high for each Sn atom, as our fit to measured intermetallics also finds, with a wide scatter. That changes its energy above the hull only where elemental Sn is a competing phase.", "r²SCAN can give a metal moments that are too large, or that the real one lacks, and can choose the wrong order."], "structure": {"cell": {"a": 4.13, "c": 3.117}, "sites": [["Co", "2e", 0, 0.5, 0.5], ["Mn", "1a", 0, 0, 0], ["Sn", "1c", 0.5, 0.5, 0]], "relaxed_in": "r²SCAN", "before_relaxation": {"source": "a calculated one from the Open Quantum Materials Database", "space_group": "P4/mmm", "cell": {"a": 4.11, "c": 3.176}, "sites": [["Co", "2e", 0, 0.5, 0.5], ["Mn", "1a", 0, 0, 0], ["Sn", "1c", 0.5, 0.5, 0]]}}, "values": {"formation_energy_eV_per_atom": -0.043, "energy_above_hull_meV_per_atom": 89, "cohesive_energy_eV_per_atom": 4.03, "band_gap_eV": 0.0, "states_at_fermi_level_per_eV_per_atom": 0.6, "unenhanced_sommerfeld_coefficient_mJ_per_K2_per_mol_of_atoms": 1.41, "density_g_per_cm3": 9.11, "volume_Å3_per_atom": 13.29, "magnetic_order": "ferromagnetic", "kind_of_order_is_decided_in_this_method": true, "net_moment_μB_per_formula_unit": 5.13, "formation_energy_with_spin_orbit_eV_per_atom": -0.042, "band_gap_with_spin_orbit_eV": 0.0, "states_at_fermi_level_with_spin_orbit_per_eV_per_atom": 0.61, "dimensions_of_bonding": 3, "is_polar": false, "nearest_neighbours_Å": {"Co–Mn": 2.59, "Co–Sn": 2.59}, "neighbours": {"Co": "4 Mn at 2.59 Å, 4 Sn at 2.59 Å and 4 Co at 2.92 Å", "Mn": "8 Co at 2.59 Å and 4 Sn at 2.92 Å", "Sn": "8 Co at 2.59 Å and 4 Mn at 2.92 Å"}, "shortest_distances_of_other_pairs_Å": {"Mn–Mn": 3.12, "Sn–Sn": 3.12}, "lowest_mixture_of_other_formulas": [{"formula": "MnCo2", "space_group": "Cmmm", "share_of_atoms": 0.75, "formation_energy_eV_per_atom": -0.151, "structure_is_from": "our own calculations"}, {"formula": "Sn", "share_of_atoms": 0.25}], "energy_above_that_mixture_meV_per_atom": 70}, "measured": ["Measured on Co2MnSn (Fm-3m): formation enthalpy -62.5 kJ/mol (give or take 0.029, at 298 K, by direct synthesis calorimetry).", "Measured on Co2MnSn (Fm-3m): formation enthalpy -62.41 kJ/mol, or -0.1617 eV/atom (powder, 298 K, high-temperature direct synthesis calorimetry).", "Measured on Co2MnSn (Fm-3m): formation enthalpy -62.41 kJ/mol (powder, 298 K, high-temperature direct synthesis calorimetry).", "Measured on Co2MnSn (Fm-3m): saturation moment per atom 1.27 μB (saturation magnetisation).", "Measured on Co2MnSn (Fm-3m): saturation moment per atom 1.258 μB (5 K, SQUID magnetometry).", "Measured on MnCo2Sn (Fm-3m): volume 13.57 Å³/atom (diffraction)."], "notes_on_the_results": {"notes": ["The formation energy is relative to ferromagnetic fcc Co (lower in r²SCAN than its usual form), antiferromagnetic δ-Mn (lower in r²SCAN than its usual form) and grey Sn.", "The crystal lies 89 meV per atom above another structure of this formula, a measured one (COD 1525316) in space group Fm-3m. That structure has a formation energy of −0.132 eV per atom and 13.2 Å³ per atom, and is listed with 4 atoms in its primitive cell. On its own mesh of k-points, that structure's gap is zero in r²SCAN."]}, "run_times": {"relaxation_and_ground_state": ["The learned potential PET-OMat, first guess at the structure, which DFT may not use (4 atoms): 11 s on 4 vCPUs (AMD EPYC).", "r²SCAN single point, 12 runs (spin-polarised): from 7 s (4 atoms, 160 k-points) to 31 s (8 atoms, 288 k-points, light settings) on 4 vCPUs (AMD EPYC), summing to 2.8 min.", "r²SCAN single point (8 atoms, 780 k-points, spin-polarised): 13 s on 16 vCPUs (AMD EPYC).", "r²SCAN relaxation (4 atoms, 686 k-points, spin-polarised, 5 steps): 15 s on 4 vCPUs (AMD EPYC).", "r²SCAN relaxation, 4 runs (spin-polarised): from 15 s (8 atoms, 384 k-points, 6 steps) to 29 s (8 atoms, 378 k-points, 7 steps) on 16 vCPUs, summing to 78 s.", "r²SCAN single point with band energies (4 atoms, 3,840 k-points, bands at 354 k-points, spin-polarised): 15 s on 16 vCPUs (AMD EPYC).", "r²SCAN single point with band energies, 2 runs (4 atoms, 3,840 k-points, spin-polarised): 28 s (bands at 27 k-points) and 31 s (bands at 23 k-points) on 4 vCPUs (AMD EPYC).", "r²SCAN single point with density of states (4 atoms, 2,662 k-points, spin-polarised): 38 s on 4 vCPUs (AMD EPYC).", "r²SCAN+SOC single point with density of states (4 atoms, 2,662 k-points): 22 s on 16 vCPUs (AMD EPYC).", "Together these used 54 vCPU-minutes."]}}